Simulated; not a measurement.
{"formula": "WCl4", "space_group": "Immm", "property": "relaxed structure and ground state", "method": {"name": "revPBE", "program": "dft", "in_general": "The crystal is relaxed with density functional theory in a plane-wave PAW code, using revPBE, a GGA functional, with spin. DFT starts from a learned potential's guess (PET-MAD or PET-OMat) where that lies near the starting structure, and from the starting structure too where the guess goes far. A few collinear magnetic orders are tried wherever a moment survives, and the relaxation keeps the starting symmetry unless such an order lowers it. All this is at 0 K, for perfectly ordered crystals, without zero-point energy, spin–orbit coupling, a Hubbard U or long-range dispersion forces."}, "caution": "Some of these results are doubtful; see the notes after them.", "structure": {"cell": {"a": 6.574, "b": 10.032, "c": 11.771}, "sites": [["W", "4e", 0.2036, 0, 0], ["Cl", "4i", 0, 0, 0.1679], ["Cl", "4j", 0.5, 0, 0.1398], ["Cl", "8n", 0.2373, 0.2289, 0]], "relaxed_in": "revPBE", "starting_structure": "a calculated one from the Materials Project", "before_relaxation": {"space_group": "C2/m", "cell": {"a": 12.186, "b": 6.467, "c": 8.289, "beta": 130.82}, "sites": [["W", "4g", 0, 0.2036, 0], ["Cl", "4i", 0.212, 0, 0.1833], ["Cl", "4i", 0.3233, 0, 0.8472], ["Cl", "8j", 0.0216, 0.2383, 0.295]]}}, "values": {"volume_Å3_per_atom": 38.81, "density_g_per_cm3": 2.79, "formation_energy_eV_per_atom": -0.806, "band_gap_eV": 0.4, "least_direct_gap_eV": 0.45, "magnetic_order": "none"}, "notes_on_the_results": {"notes": ["Relaxed WCl₄: space group Immm, 10 atoms in the primitive cell, 38.81 Å³ per atom, 2.79 g/cm³", "The crystal began in space group C2/m with 10 atoms in the primitive cell, and ended within 0.03 Å of this higher symmetry.", "Neighbours: W has 6 Cl (2 at 2.31, 2 at 2.39 and 2 at 2.55 Å) and 1 W at 2.68 Å [WCl₆ octahedron, uneven bonds, angles 80 to 112°]. Cl1 has 2 W at 2.39 Å (68° apart). Cl2 has 2 W at 2.55 Å (100° apart). Cl3 has 1 W at 2.31 Å.", "The strongest bonds, judged by their lengths, form chains, and the shortest contact between those is Cl–Cl at 5.07 Å.", "DFT ends in this structure from a learned potential's guess, which lay near the starting structure.", "Formation energy: −0.806 eV per atom, from bcc W (space group Im-3m) and Cl₂ molecules.", "Magnetism: no moments. No lower state came from starting with parallel or opposed spins.", "Band gap (revPBE): 0.40 eV, indirect, from a point near k = (0.56, 0, 0) to the zone-boundary point k = (0, 0.5, 0.5). The least direct gap is 0.45 eV, at a point near k = (0.33, 0, 1). Here k is in the reciprocal axes of the conventional cell."], "on_the_method": {"caveats": ["Its layers, chains or molecules are all but unbound in this functional, so its volume probably depends on where the relaxation stopped."]}}, "run_times": {"this_calculation": ["revPBE single point, 4 runs (10 atoms): from 5 s (36 k-points, light settings) to 16 s (45 k-points, spin-polarised) on 4 vCPUs (AMD EPYC), summing to 47 s.", "revPBE relaxation, 2 runs (10 atoms): 7 s (96 k-points, 2 steps) and 23 s (100 k-points, 15 steps) on 16 vCPUs.", "revPBE relaxation (10 atoms, 45 k-points, 2 steps): 11 s on 4 vCPUs (AMD EPYC).", "revPBE single point with band energies (10 atoms, 60 k-points, bands at 103 k-points): 17 s on 16 vCPUs (Intel Xeon).", "revPBE single point with band energies (10 atoms, 60 k-points, bands at 53 k-points): 17 s on 4 vCPUs (AMD EPYC).", "Together these used 18 vCPU-minutes."]}}